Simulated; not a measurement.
{"series": "Loss of N2 from MCp(CO)(N2) as a neutral molecule, in the gas", "what_changes": "the central atom, M", "about": "These values are gathered from the members' own records, and the series may have further members that aren't given here. A pair of members is compared in the methods that have both. The methods disagree on it if two put it in opposite orders, each by more than any stated margin, and it's otherwise too close to tell if one is within that margin. Signs are counted likewise. A percentage is null where the mean size is within the margin. Agreement between methods doesn't show that they're right.", "quantities": [{"quantity": "the reaction's enthalpy at 298 K, in kJ/mol", "methods_and_checks": ["Single points, in Gaussian bases, on PBE0-D3(BJ) structures, with shared vibrational and spin–orbit terms. CCSD(T) is in a triple-zeta basis, with MP2's correction to quadruple zeta. A member may never have been made. The check that follows covers only the members that are marked as within it. On 25 measured binding enthalpies of neutral ligands (mostly CO on transition metals, and amines and ethers on group 13), ωB97M-V is off by a mean of 13 kJ/mol (12%), and misses the marks that were set beforehand."], "members": [{"member": "CoCp(CO)(N2)", "note": "It's within the check. ωB97M-V's reaction energy is 58 kJ/mol below CCSD(T)'s 75 (both electronic), so the main value is unsure. In ωB97M-V the triplet of CoCp(CO)(N2) is only 13 kJ/mol higher, which is too little to be sure of its spin. CCSD(T) is unsure for CoCp(CO)(N2), whose T1 diagnostic is 0.044. CCSD(T) is unsure for CoCp(CO), whose T1 diagnostic is 0.040. Its own record has more doubts.", "ωB97M-V": 8.8, "PBE0-D3(BJ)": 26.5, "r²SCAN-D4": 78.2, "ωB97M(2)": 170.1, "CCSD(T)": 67.1}, {"member": "RhCp(CO)(N2)", "note": "The DFT code warned of RhCp(CO) in r²SCAN-D4 (changed spin), so that method's value is less sure. In ωB97M-V the triplet of RhCp(CO) is only 9 kJ/mol higher, which is too little to be sure of its spin.", "ωB97M-V": 93.6, "PBE0-D3(BJ)": 114.9, "r²SCAN-D4": 128.1, "ωB97M(2)": 114.9, "CCSD(T)": 106.0}, {"member": "IrCp(CO)(N2)", "note": "In ωB97M-V the broken-symmetry singlet (a mixture of spins, with ⟨S²⟩ = 0.63 in ωB97M-V) of IrCp(CO) is only 8 kJ/mol higher, which is too little to be sure of its spin.", "ωB97M-V": 118.3, "PBE0-D3(BJ)": 141.3, "r²SCAN-D4": 143.7, "ωB97M(2)": 142.5, "CCSD(T)": 130.8}], "agreement": {"margin": 4.0, "all methods": {"on_each_member's_sign": {"agree": 3, "disagree": 0}, "on_each_pair's_order": {"agree": 1, "disagree": 2}}, "PBE0-D3(BJ) against ωB97M-V": {"on_each_member's_sign": {"agree": 3, "disagree": 0}, "on_each_pair's_order": {"agree": 3, "disagree": 0}, "mean_difference": 20.7, "mean_absolute_difference_as_percent_of_the_mean_size": 28.1, "mean_absolute_difference_in_changes_between_members_as_percent_of_their_mean_size": 4.8}, "r²SCAN-D4 against ωB97M-V": {"on_each_member's_sign": {"agree": 3, "disagree": 0}, "on_each_pair's_order": {"agree": 3, "disagree": 0}, "mean_difference": 43.1, "mean_absolute_difference_as_percent_of_the_mean_size": 58.6, "mean_absolute_difference_in_changes_between_members_as_percent_of_their_mean_size": 40.2}, "ωB97M(2) against ωB97M-V": {"on_each_member's_sign": {"agree": 3, "disagree": 0}, "on_each_pair's_order": {"agree": 1, "disagree": 2}, "mean_difference": 68.9, "mean_absolute_difference_as_percent_of_the_mean_size": 93.7, "mean_absolute_difference_in_changes_between_members_as_percent_of_their_mean_size": 127.9}, "CCSD(T) against ωB97M-V": {"on_each_member's_sign": {"agree": 3, "disagree": 0}, "on_each_pair's_order": {"agree": 3, "disagree": 0}, "mean_difference": 27.7, "mean_absolute_difference_as_percent_of_the_mean_size": 37.7, "mean_absolute_difference_in_changes_between_members_as_percent_of_their_mean_size": 41.9}}}, {"quantity": "the length of the bond that breaks, in Å", "methods_and_checks": ["Relaxed in PBE0-D3(BJ), in the DFT code. On 33 measured gas-phase bond lengths, PBE0-D3(BJ) is off by a mean of 0.009 Å (0.5%), and passes the marks that were set beforehand."], "members": [{"member": "CoCp(CO)(N2)", "PBE0-D3(BJ)": 1.775}, {"member": "RhCp(CO)(N2)", "PBE0-D3(BJ)": 1.937}, {"member": "IrCp(CO)(N2)", "PBE0-D3(BJ)": 1.907}]}]}